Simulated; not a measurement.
{"formula": "Ag5PS4Cl2", "space_group": "Amm2", "property": "Raman spectrum", "method": {"name": "harmonic modes at Γ, from force constants, Born charges and Raman tensors by perturbation theory in r²SCAN, with Placzek's formula for a powder's areas at 532 nm and 300 K, off resonance", "program": "The DFT code, with our own scripts for the modes, their symmetries and their areas", "known_error": "In our tests on 40 insulators, half of 110 measured Raman lines were met within 1.4%, and nine in ten within 7%; the line of largest area was the one that is measured strongest in 8 of 10 crystals (whose spectra we took from memory), and no efficiency was set against a measured one."}, "notes": ["Strongest means of largest area. Widths aren't calculated, and a narrow line may stand taller.", "Only a few kinds of bond are examined in naming a mode's motion, so it may also stretch others.", "Stability away from Γ wasn't calculated.", "The remaining notes are on the crystal's structure and ground state.", "r²SCAN puts Cu's and Ag's filled d levels too high, so such a compound's gap is typically 0.6 to 1.1 eV too narrow, and can close."], "caution": "Some of these results are doubtful; see the notes after them.", "structure": {"cell": {"a": 7.419, "b": 11.22, "c": 6.211}, "sites": [["Ag", "2a", 0, 0, 0], ["Ag", "8f", 0.2803, 0.1945, 0.4562], ["P", "2b", 0.5, 0, 0.0547], ["S", "4c", 0.272, 0, 0.2467], ["S", "4e", 0.5, 0.1463, 0.8524], ["Cl", "4d", 0, 0.1698, 0.7053]], "relaxed_in": "r²SCAN", "starting_structure": "a measured one from the Crystallography Open Database"}, "values": {"lines_allowed_by_symmetry": 33, "strongest_line_cm-1": 393, "strongest_line_percent_of_area": 38, "strongest_line_efficiency_1e-9_per_cm_per_sr": 1700, "total_efficiency_1e-9_per_cm_per_sr": 4600, "lines": [{"frequency_cm-1": 22, "symmetry": "B1", "area_percent_of_strongest": null, "kinetic_energy_and_motion": "Ag 92%"}, {"frequency_cm-1": 24, "symmetry": "A2", "area_percent_of_strongest": null, "kinetic_energy_and_motion": "Ag 96%"}, {"frequency_cm-1": 33, "symmetry": "B2", "area_percent_of_strongest": null, "kinetic_energy_and_motion": "Ag 87%"}, {"frequency_cm-1": 36, "symmetry": "B2", "area_percent_of_strongest": null, "kinetic_energy_and_motion": "Ag 94%"}, {"frequency_cm-1": 41, "symmetry": "A1", "area_percent_of_strongest": null, "kinetic_energy_and_motion": "Ag 93%"}, {"frequency_cm-1": 42, "symmetry": "A2", "area_percent_of_strongest": null, "kinetic_energy_and_motion": "Ag 91%"}, {"frequency_cm-1": 42, "symmetry": "B1", "area_percent_of_strongest": null, "kinetic_energy_and_motion": "Ag 88%"}, {"frequency_cm-1": 69, "symmetry": "A2", "area_percent_of_strongest": "<1", "kinetic_energy_and_motion": "Ag 89%"}, {"frequency_cm-1": 72, "symmetry": "B2", "area_percent_of_strongest": "<1", "kinetic_energy_and_motion": "Ag 82%"}, {"frequency_cm-1": 77, "symmetry": "A1", "area_percent_of_strongest": 4, "kinetic_energy_and_motion": "Ag 82%"}, {"frequency_cm-1": 83, "symmetry": "B1", "area_percent_of_strongest": "<1", "kinetic_energy_and_motion": "Ag 96%"}, {"frequency_cm-1": 86, "symmetry": "A1", "area_percent_of_strongest": 9, "kinetic_energy_and_motion": "Ag 66%, Cl 25%"}, {"frequency_cm-1": 88, "symmetry": "B2", "area_percent_of_strongest": 9, "kinetic_energy_and_motion": "Cl 71%, Ag 28%; stretches Ag–Cl"}, {"frequency_cm-1": 109, "symmetry": "A1", "area_percent_of_strongest": 15, "kinetic_energy_and_motion": "Ag 51%, S 34%; stretches Ag–S"}, {"frequency_cm-1": 118, "symmetry": "A1", "area_percent_of_strongest": 8, "kinetic_energy_and_motion": "Cl 64%, Ag 17%, S 17%; stretches Ag–Cl"}, {"frequency_cm-1": 138, "symmetry": "B1", "area_percent_of_strongest": 2, "kinetic_energy_and_motion": "S 46%, Ag 32%, P 20%; shifts PS₄ groups"}, {"frequency_cm-1": 156, "symmetry": "A2", "area_percent_of_strongest": 12, "kinetic_energy_and_motion": "Cl 60%, S 37%; stretches Ag–Cl"}, {"frequency_cm-1": 166, "symmetry": "B2", "area_percent_of_strongest": 2, "kinetic_energy_and_motion": "S 65%, P 18%; stretches Ag–S"}, {"frequency_cm-1": 189, "symmetry": "A1", "area_percent_of_strongest": 3, "kinetic_energy_and_motion": "Cl 88%; stretches Ag–Cl"}, {"frequency_cm-1": 195, "symmetry": "B2", "area_percent_of_strongest": "<1", "kinetic_energy_and_motion": "S 59%, Cl 30%; stretches Ag–S"}, {"frequency_cm-1": 199, "symmetry": "B1", "area_percent_of_strongest": "<1", "kinetic_energy_and_motion": "Cl 45%, S 38%; stretches Ag–Cl"}, {"frequency_cm-1": 204, "symmetry": "B1", "area_percent_of_strongest": 1, "kinetic_energy_and_motion": "S 58%, Cl 38%; turns PS₄ groups"}, {"frequency_cm-1": 211, "symmetry": "A2", "area_percent_of_strongest": "<1", "kinetic_energy_and_motion": "S 61%, Cl 26%; turns PS₄ groups"}, {"frequency_cm-1": 212, "symmetry": "B2", "area_percent_of_strongest": 2, "kinetic_energy_and_motion": "Cl 62%, S 20%, Ag 17%; stretches Ag–Cl"}, {"frequency_cm-1": 253, "symmetry": "A1", "area_percent_of_strongest": 17, "kinetic_energy_and_motion": "S 89%; bends PS₄ groups"}, {"frequency_cm-1": 264, "symmetry": "A2", "area_percent_of_strongest": 5, "kinetic_energy_and_motion": "S 92%; bends PS₄ groups"}, {"frequency_cm-1": 272, "symmetry": "B1", "area_percent_of_strongest": 8, "kinetic_energy_and_motion": "S 87%; bends PS₄ groups"}, {"frequency_cm-1": 286, "symmetry": "A1", "area_percent_of_strongest": 26, "kinetic_energy_and_motion": "S 83%; bends PS₄ groups"}, {"frequency_cm-1": 292, "symmetry": "B2", "area_percent_of_strongest": 30, "kinetic_energy_and_motion": "S 86%; bends PS₄ groups"}, {"frequency_cm-1": 393, "symmetry": "A1", "area_percent_of_strongest": 100, "kinetic_energy_and_motion": "S 100%; stretches P–S symmetrically"}, {"frequency_cm-1": 480, "symmetry": "B2", "area_percent_of_strongest": 6, "kinetic_energy_and_motion": "P 63%, S 37%; stretches P–S antisymmetrically"}, {"frequency_cm-1": 502, "symmetry": "B1", "area_percent_of_strongest": 1, "kinetic_energy_and_motion": "P 62%, S 37%; stretches P–S antisymmetrically"}, {"frequency_cm-1": 510, "symmetry": "A1", "area_percent_of_strongest": 3, "kinetic_energy_and_motion": "P 62%, S 38%; stretches P–S antisymmetrically"}], "optical_modes_by_where_symmetry_allows_them": {"Raman": "6A2", "Raman and infrared": "10A1 + 8B1 + 9B2"}, "mean_electronic_permittivity": 5.7}, "ground_state": {"method": "r²SCAN", "program": "dft", "energy_above_hull_meV_per_atom": 0, "magnetic_order": "none"}, "notes_on_the_results": {"notes": ["Its lines under 50 cm⁻¹ aren't counted among the strongest, in the shares or in the efficiencies. They lie close to the laser's own line, and their areas go nearly as the inverse square of an unsure frequency. As calculated, and in percent of the strongest line above 50 cm⁻¹, those areas are 6 at 22, under 1 at 24, 12 at 33, 7 at 36, 24 at 41, 9 at 42 and 5 at 42 cm⁻¹.", "In the vibration at 393 cm⁻¹, with the largest move of an atom taken as 0.1 Å, the first-order changes of length include +0.10 Å for P–S (2.07 Å long) and −0.06 to −0.03 Å for Ag–S (2.50 to 3.00 Å long, and changing most at 3.00).", "For the three strongest lines above 50 cm⁻¹, the sites with at least 15% of the kinetic energy are: S2 (52%) and S1 (47%) in the A1 line at 393 cm⁻¹; S1 (62%) and S2 (24%) in the B2 line at 292 cm⁻¹; S1 (51%) and S2 (33%) in the A1 line at 286 cm⁻¹. An element's sites are numbered in the structure's order.", "With a least direct gap of only 2.13 eV in r²SCAN, the Raman strengths are rough, and in our test a gap of 1.2 eV gave ZnO the wrong strongest line. They grow fast as a gap narrows, so any error in the gap shows in them, and a laser of 2.33 eV that is near the real gap, or above it, gives other strengths, by resonance.", "Polar modes are given at their transverse frequencies, with only the Raman area that is scattered within about 15 cm⁻¹ of those. Their longitudinal and oblique waves scatter at other frequencies, up to 525 cm⁻¹, and are left out of the lines, the total and the shares."]}, "run_times": {"this_property": ["r²SCAN DFPT Γ-point phonons, permittivity and Born charges with their ground state (12 atoms, 72 k-points, further k-points of its own for the field's response): 57 s on 16 vCPUs (AMD EPYC).", "r²SCAN DFPT Γ-point phonons with their ground state (12 atoms, 240 k-points): 95 s on 16 vCPUs (AMD EPYC).", "r²SCAN DFPT Raman tensors and χ⁽²⁾ with their ground state (12 atoms, 48 k-points, 180-point k-mesh for the density and further k-points of its own for the field's response): 3.1 min on 16 vCPUs (AMD EPYC).", "Together these used 91 vCPU-minutes."]}}